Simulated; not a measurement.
{"material": "amorphous Ga₀.₉Hf₀.₁O₁.₅₅ on GaN", "family": "amorphous insulators on GaN and silicon carbide", "design": {"channel": "GaN", "host": "Ga", "guest": "Hf", "share": 0.1, "nitrogen": 0}, "what": "one periodic stack of amorphous Ga₀.₉Hf₀.₁O₁.₅₅ and GaN(0001), with two interfaces", "formula": "Ga164Hf5H18N120O85", "method": "Quenched from the melt with the learned potential PET-MAD, and partly relaxed in r²SCAN with the channel's inner planes held. The barriers use this stack's line-up, HSE06 edges for the channel, and dielectric-dependent PBE0 edges for the vibrating glass. The channel is two mirrored halves, whose backs are capped with hydrogen and face each other across a gap.", "check_against_measurements": {"summary": "Barriers for holes were compared with 18 photoemission values from three groups, mostly of simple oxides on GaN. A change of insulator within one group's values was 0.63 eV off, against 1.03 eV for predicting no change, but among the metal oxides alone it was hardly better than predicting no change. Barriers for electrons failed the same check (1.6 eV off, no better than no change), and oxynitrides, the interface's own dipole and the other properties are unchecked.", "properties": {"barrier for holes": {"bar": "missed, with an error in a change of 0.63 eV, where 0.5 was allowed and predicting no change gives 1.03", "least_change_taken_as_resolved": "0.65 eV"}}, "failed": {"barrier for electrons": "an error in a change of 1.63 eV, against a bar of 0.50 and 1.60 for predicting no change"}}, "known_limit": "Against 12 measured cases on GaN and SiC, ten of this method's conduction edges were within about 0.8 eV, as often high as low. MgO's was about 3 eV too low, and that of an oxide of Al and Ti 1.5 eV too high. So a change in the barrier for electrons between insulators was no better than predicting none.", "caveats": ["By our own rule, a cell is partly crystallised if its cations' strongest Bragg peak is over half a perfect crystal's. Glassy ones have 0.15 to 0.4 of it, and some lie between.", "The hybrid's gaps of these glasses can miss those of real films by about 2 eV either way. Silica's is 9.9 eV against a measured 8.9 (Afanas'ev and Stesmans, 2000), and MgO's barriers on GaN are 2.3 eV for holes and 0.1 for electrons, against a measured 1.2 and 2.8 (Supardan and colleagues, 2019)."], "against_photoemission": "This very pair wasn't compared. In the check's Ga₂O₃ on GaN, the insulator's conduction edge over the channel's valence edge is 0.38 eV below one group's measured value, and the barrier for holes is within 0.1 eV of one group's measured value. This design may miss by another amount.", "quench_ps": 13.8, "partly_crystallised": false, "strongest_bragg_peak_of_the_cations": 0.257, "barriers_ev": {"electrons": 0.654, "holes": 1.062}, "r2scan_gap_at_one_k_point_ev": 2.384, "largest_force_left_ev_angstrom": 0.036, "structure_from_learned_potential": {"lattice_angstrom": [[9.567, 5.524, 0.0], [-9.567, 5.524, 0.0], [0.0, 0.0, 46.291]], "sites_fractional": [["Ga", 0.0072, 0.5021, 0.6051], ["Ga", 0.1677, 0.8374, 0.607], ["Ga", 0.0097, 0.0076, 0.6041], ["Ga", 0.1739, 0.338, 0.6059], ["Ga", 0.3404, 0.6754, 0.6038], ["Ga", 0.3367, 0.1709, 0.6056], ["Ga", 0.5079, 0.5041, 0.6064], ["Ga", 0.6745, 0.8419, 0.607], ["Ga", 0.505, 0.0042, 0.6068], ["Ga", 0.6722, 0.3375, 0.606], ["Ga", 0.8391, 0.6736, 0.6062], ["Ga", 0.8394, 0.1699, 0.6066], ["N", 0.1704, 0.6724, 0.5919], ["N", 0.3349, 0.0017, 0.5929], ["N", 0.1745, 0.1743, 0.591], ["N", 0.3403, 0.506, 0.5929], ["N", 0.5091, 0.8409, 0.5918], ["N", 0.505, 0.3359, 0.5918], ["N", 0.673, 0.6745, 0.5927], ["N", 0.8399, 0.0043, 0.5923], ["N", 0.6737, 0.1716, 0.5925], ["N", 0.8393, 0.5049, 0.5932], ["N", 0.0038, 0.8369, 0.5917], ["N", 0.0055, 0.3354, 0.5919], ["Ga", 0.1668, 0.6678, 0.5499], ["Ga", 0.3333, 0.9998, 0.5505], ["Ga", 0.168, 0.1679, 0.5495], ["Ga", 0.3343, 0.5004, 0.5502], ["Ga", 0.502, 0.8351, 0.5499], ["Ga", 0.5005, 0.3335, 0.55], ["Ga", 0.6675, 0.6681, 0.5504], ["Ga", 0.8337, 0.0003, 0.5501], ["Ga", 0.6677, 0.1673, 0.5504], ["Ga", 0.8338, 0.5005, 0.5504], ["Ga", 0.0006, 0.8333, 0.5499], ["Ga", 0.0005, 0.333, 0.55], ["N", 0.0, 0.5, 0.5362], ["N", 0.1667, 0.8333, 0.5362], ["N", 0.0, 0.0, 0.5362], ["N", 0.1667, 0.3333, 0.5362], ["N", 0.3333, 0.6667, 0.5362], ["N", 0.3333, 0.1667, 0.5362], ["N", 0.5, 0.5, 0.5362], ["N", 0.6667, 0.8333, 0.5362], ["N", 0.5, 0.0, 0.5362], ["N", 0.6667, 0.3333, 0.5362], ["N", 0.8333, 0.6667, 0.5362], ["N", 0.8333, 0.1667, 0.5362], ["Ga", 0.0, 0.5, 0.4939], ["Ga", 0.1667, 0.8333, 0.4939], ["Ga", 0.0, 0.0, 0.4939], ["Ga", 0.1667, 0.3333, 0.4939], ["Ga", 0.3333, 0.6667, 0.4939], ["Ga", 0.3333, 0.1667, 0.4939], ["Ga", 0.5, 0.5, 0.4939], ["Ga", 0.6667, 0.8333, 0.4939], ["Ga", 0.5, 0.0, 0.4939], ["Ga", 0.6667, 0.3333, 0.4939], ["Ga", 0.8333, 0.6667, 0.4939], ["Ga", 0.8333, 0.1667, 0.4939], ["N", 0.1667, 0.6667, 0.4801], ["N", 0.3333, 1.0, 0.4801], ["N", 0.1667, 0.1667, 0.4801], ["N", 0.3333, 0.5, 0.4801], ["N", 0.5, 0.8333, 0.4801], ["N", 0.5, 0.3333, 0.4801], ["N", 0.6667, 0.6667, 0.4801], ["N", 0.8333, 1.0, 0.4801], ["N", 0.6667, 0.1667, 0.4801], ["N", 0.8333, 0.5, 0.4801], ["N", 0.0, 0.8333, 0.4801], ["N", 1.0, 0.3333, 0.4801], ["Ga", 0.1667, 0.6667, 0.4378], ["Ga", 0.3333, 1.0, 0.4378], ["Ga", 0.1667, 0.1667, 0.4378], ["Ga", 0.3333, 0.5, 0.4378], ["Ga", 0.5, 0.8333, 0.4378], ["Ga", 0.5, 0.3333, 0.4378], ["Ga", 0.6667, 0.6667, 0.4378], ["Ga", 0.8333, 1.0, 0.4378], ["Ga", 0.6667, 0.1667, 0.4378], ["Ga", 0.8333, 0.5, 0.4378], ["Ga", 0.0, 0.8333, 0.4378], ["Ga", 1.0, 0.3333, 0.4378], ["N", 0.0, 0.5, 0.424], ["N", 0.1667, 0.8333, 0.424], ["N", 0.0, 0.0, 0.424], ["N", 0.1667, 0.3333, 0.424], ["N", 0.3333, 0.6667, 0.424], ["N", 0.3333, 0.1667, 0.424], ["N", 0.5, 0.5, 0.424], ["N", 0.6667, 0.8333, 0.424], ["N", 0.5, 0.0, 0.424], ["N", 0.6667, 0.3333, 0.424], ["N", 0.8333, 0.6667, 0.424], ["N", 0.8333, 0.1667, 0.424], ["Ga", 0.0, 0.5, 0.3817], ["Ga", 0.1667, 0.8333, 0.3817], ["Ga", 0.0, 0.0, 0.3817], ["Ga", 0.1667, 0.3333, 0.3817], ["Ga", 0.3333, 0.6667, 0.3817], ["Ga", 0.3333, 0.1667, 0.3817], ["Ga", 0.5, 0.5, 0.3817], ["Ga", 0.6667, 0.8333, 0.3817], ["Ga", 0.5, 0.0, 0.3817], ["Ga", 0.6667, 0.3333, 0.3817], ["Ga", 0.8333, 0.6667, 0.3817], ["Ga", 0.8333, 0.1667, 0.3817], ["N", 0.1667, 0.6667, 0.3679], ["N", 0.3333, 1.0, 0.3679], ["N", 0.1667, 0.1667, 0.3679], ["N", 0.3333, 0.5, 0.3679], ["N", 0.5, 0.8333, 0.3679], ["N", 0.5, 0.3333, 0.3679], ["N", 0.6667, 0.6667, 0.3679], ["N", 0.8333, 1.0, 0.3679], ["N", 0.6667, 0.1667, 0.3679], ["N", 0.8333, 0.5, 0.3679], ["N", 0.0, 0.8333, 0.3679], ["N", 1.0, 0.3333, 0.3679], ["H", 0.3333, 1.0, 0.3458], ["H", 0.1667, 0.1667, 0.3458], ["H", 0.3333, 0.5, 0.3458], ["H", 0.5, 0.8333, 0.3458], ["H", 0.6667, 0.6667, 0.3458], ["H", 0.6667, 0.1667, 0.3458], ["H", 0.8333, 0.5, 0.3458], ["H", 0.0, 0.8333, 0.3458], ["H", 1.0, 0.3333, 0.3458], ["Ga", 0.9935, 0.4945, 0.998], ["Ga", 0.1596, 0.8268, 0.9996], ["Ga", 0.0008, 0.9968, 0.002], ["Ga", 0.1627, 0.3299, 0.0009], ["Ga", 0.3273, 0.6586, 0.9999], ["Ga", 0.3279, 0.1591, 0.9988], ["Ga", 0.4954, 0.4948, 0.9986], ["Ga", 0.661, 0.83, 0.0024], ["Ga", 0.4943, 0.9978, 0.002], ["Ga", 0.6603, 0.3341, 0.9982], ["Ga", 0.8305, 0.6705, 0.001], ["Ga", 0.8331, 0.1656, 0.0014], ["N", 0.1613, 0.6597, 0.0126], ["N", 0.3259, 0.9929, 0.0145], ["N", 0.1667, 0.1658, 0.0145], ["N", 0.3319, 0.4968, 0.0137], ["N", 0.4923, 0.8287, 0.0142], ["N", 0.4938, 0.3286, 0.0131], ["N", 0.6599, 0.6612, 0.014], ["N", 0.8308, 0.9967, 0.0143], ["N", 0.6643, 0.1682, 0.0129], ["N", 0.8283, 0.499, 0.0124], ["N", 0.9971, 0.8301, 0.0154], ["N", 0.9986, 0.3348, 0.0146], ["Ga", 0.1658, 0.6656, 0.0554], ["Ga", 0.3317, 0.9991, 0.0562], ["Ga", 0.1676, 0.167, 0.0562], ["Ga", 0.3338, 0.4997, 0.0559], ["Ga", 0.4985, 0.8325, 0.0564], ["Ga", 0.4991, 0.3326, 0.0554], ["Ga", 0.6656, 0.6651, 0.0562], ["Ga", 0.8335, 0.9999, 0.0564], ["Ga", 0.6666, 0.1677, 0.0558], ["Ga", 0.8328, 0.4995, 0.0553], ["Ga", 0.0001, 0.8329, 0.0568], ["Ga", 0.0005, 0.3346, 0.0563], ["N", 0.0, 0.5, 0.0699], ["N", 0.1667, 0.8333, 0.0699], ["N", 0.0, 0.0, 0.0699], ["N", 0.1667, 0.3333, 0.0699], ["N", 0.3333, 0.6667, 0.0699], ["N", 0.3333, 0.1667, 0.0699], ["N", 0.5, 0.5, 0.0699], ["N", 0.6667, 0.8333, 0.0699], ["N", 0.5, 0.0, 0.0699], ["N", 0.6667, 0.3333, 0.0699], ["N", 0.8333, 0.6667, 0.0699], ["N", 0.8333, 0.1667, 0.0699], ["Ga", 0.0, 0.5, 0.1122], ["Ga", 0.1667, 0.8333, 0.1122], ["Ga", 0.0, 0.0, 0.1122], ["Ga", 0.1667, 0.3333, 0.1122], ["Ga", 0.3333, 0.6667, 0.1122], ["Ga", 0.3333, 0.1667, 0.1122], ["Ga", 0.5, 0.5, 0.1122], ["Ga", 0.6667, 0.8333, 0.1122], ["Ga", 0.5, 0.0, 0.1122], ["Ga", 0.6667, 0.3333, 0.1122], ["Ga", 0.8333, 0.6667, 0.1122], ["Ga", 0.8333, 0.1667, 0.1122], ["N", 0.1667, 0.6667, 0.126], ["N", 0.3333, 1.0, 0.126], ["N", 0.1667, 0.1667, 0.126], ["N", 0.3333, 0.5, 0.126], ["N", 0.5, 0.8333, 0.126], ["N", 0.5, 0.3333, 0.126], ["N", 0.6667, 0.6667, 0.126], ["N", 0.8333, 1.0, 0.126], ["N", 0.6667, 0.1667, 0.126], ["N", 0.8333, 0.5, 0.126], ["N", 0.0, 0.8333, 0.126], ["N", 1.0, 0.3333, 0.126], ["Ga", 0.1667, 0.6667, 0.1683], ["Ga", 0.3333, 1.0, 0.1683], ["Ga", 0.1667, 0.1667, 0.1683], ["Ga", 0.3333, 0.5, 0.1683], ["Ga", 0.5, 0.8333, 0.1683], ["Ga", 0.5, 0.3333, 0.1683], ["Ga", 0.6667, 0.6667, 0.1683], ["Ga", 0.8333, 1.0, 0.1683], ["Ga", 0.6667, 0.1667, 0.1683], ["Ga", 0.8333, 0.5, 0.1683], ["Ga", 0.0, 0.8333, 0.1683], ["Ga", 1.0, 0.3333, 0.1683], ["N", 0.0, 0.5, 0.1821], ["N", 0.1667, 0.8333, 0.1821], ["N", 0.0, 0.0, 0.1821], ["N", 0.1667, 0.3333, 0.1821], ["N", 0.3333, 0.6667, 0.1821], ["N", 0.3333, 0.1667, 0.1821], ["N", 0.5, 0.5, 0.1821], ["N", 0.6667, 0.8333, 0.1821], ["N", 0.5, 0.0, 0.1821], ["N", 0.6667, 0.3333, 0.1821], ["N", 0.8333, 0.6667, 0.1821], ["N", 0.8333, 0.1667, 0.1821], ["Ga", 0.0, 0.5, 0.2244], ["Ga", 0.1667, 0.8333, 0.2244], ["Ga", 0.0, 0.0, 0.2244], ["Ga", 0.1667, 0.3333, 0.2244], ["Ga", 0.3333, 0.6667, 0.2244], ["Ga", 0.3333, 0.1667, 0.2244], ["Ga", 0.5, 0.5, 0.2244], ["Ga", 0.6667, 0.8333, 0.2244], ["Ga", 0.5, 0.0, 0.2244], ["Ga", 0.6667, 0.3333, 0.2244], ["Ga", 0.8333, 0.6667, 0.2244], ["Ga", 0.8333, 0.1667, 0.2244], ["N", 0.1667, 0.6667, 0.2382], ["N", 0.3333, 1.0, 0.2382], ["N", 0.1667, 0.1667, 0.2382], ["N", 0.3333, 0.5, 0.2382], ["N", 0.5, 0.8333, 0.2382], ["N", 0.5, 0.3333, 0.2382], ["N", 0.6667, 0.6667, 0.2382], ["N", 0.8333, 1.0, 0.2382], ["N", 0.6667, 0.1667, 0.2382], ["N", 0.8333, 0.5, 0.2382], ["N", 0.0, 0.8333, 0.2382], ["N", 1.0, 0.3333, 0.2382], ["H", 0.3333, 1.0, 0.2603], ["H", 0.1667, 0.1667, 0.2603], ["H", 0.3333, 0.5, 0.2603], ["H", 0.5, 0.8333, 0.2603], ["H", 0.6667, 0.6667, 0.2603], ["H", 0.6667, 0.1667, 0.2603], ["H", 0.8333, 0.5, 0.2603], ["H", 0.0, 0.8333, 0.2603], ["H", 1.0, 0.3333, 0.2603], ["Ga", 0.1711, 0.0082, 0.9381], ["O", 0.8578, 0.5263, 0.6976], ["O", 0.6313, 0.3326, 0.9574], ["O", 0.3409, 0.6471, 0.9583], ["Ga", 0.3078, 0.0711, 0.716], ["Ga", 0.3184, 0.4706, 0.942], ["Ga", 0.2125, 0.9419, 0.8767], ["O", 0.6689, 0.34, 0.6467], ["O", 0.3046, 0.6755, 0.8749], ["Ga", 0.8312, 0.0222, 0.6721], ["O", 0.8722, 0.1749, 0.6461], ["O", 0.002, 0.3848, 0.6989], ["O", 0.8738, 0.8878, 0.6896], ["O", 0.0459, 0.0143, 0.6429], ["O", 0.4763, 0.6942, 0.7963], ["Hf", 0.5763, 0.0443, 0.7232], ["O", 0.1412, 0.9087, 0.7778], ["Ga", 0.4437, 0.0608, 0.825], ["Ga", 0.1762, 0.6725, 0.6596], ["Ga", 0.7494, 0.5926, 0.8834], ["O", 0.2668, 0.1308, 0.8648], ["O", 0.124, 0.4553, 0.7939], ["O", 0.2436, 0.1574, 0.7433], ["O", 0.3581, 0.9404, 0.8574], ["O", 0.7809, 0.725, 0.855], ["O", 0.738, 0.9091, 0.8073], ["O", 0.1115, 0.8703, 0.9094], ["O", 0.0226, 0.0038, 0.9628], ["O", 0.6764, 0.8783, 0.6474], ["Ga", 0.9755, 0.6688, 0.9407], ["O", 0.6364, 0.8166, 0.9628], ["O", 0.8236, 0.7233, 0.801], ["O", 0.7835, 0.5612, 0.7535], ["O", 0.3521, 0.5178, 0.7387], ["Ga", 0.4564, 0.2382, 0.8797], ["O", 0.7608, 0.079, 0.7038], ["O", 0.9648, 0.4359, 0.749], ["O", 0.012, 0.1469, 0.8586], ["O", 0.0105, 0.6551, 0.7997], ["O", 0.311, 0.39, 0.8465], ["Ga", 0.0208, 0.5593, 0.7172], ["O", 0.8918, 0.1723, 0.7977], ["O", 0.5682, 0.4937, 0.8095], ["O", 0.7047, 0.9798, 0.8722], ["O", 0.7106, 0.2565, 0.7305], ["Ga", 0.0789, 0.2701, 0.7854], ["O", 0.1952, 0.6529, 0.6977], ["O", 0.494, 0.9872, 0.9619], ["O", 0.5754, 0.4134, 0.8948], ["O", 0.9775, 0.2641, 0.9122], ["Ga", 0.5316, 0.8871, 0.7932], ["O", 0.8741, 0.1877, 0.9631], ["O", 0.6112, 0.4734, 0.6959], ["O", 0.0268, 0.1586, 0.6881], ["Ga", 0.4824, 0.8235, 0.9473], ["O", 0.3474, 0.7225, 0.6425], ["O", 0.1385, 0.1439, 0.9174], ["O", 0.9656, 0.4926, 0.9572], ["O", 0.0467, 0.4984, 0.6442], ["O", 0.1272, 0.808, 0.9605], ["Ga", 0.8883, 0.2611, 0.7262], ["O", 0.3438, 0.18, 0.6461], ["Hf", 0.4796, 0.8523, 0.868], ["Ga", 0.6984, 0.4211, 0.724], ["O", 0.2905, 0.3649, 0.7819], ["Ga", 0.0016, 0.1449, 0.9425], ["Ga", 0.5066, 0.7976, 0.6661], ["Ga", 0.6353, 0.4848, 0.934], ["O", 0.8401, 0.5376, 0.8543], ["Ga", 0.5039, 0.175, 0.6594], ["O", 0.7006, 0.1887, 0.9215], ["O", 0.1354, 0.8094, 0.6479], ["O", 0.5115, 0.0248, 0.6457], ["Ga", 0.9655, 0.4802, 0.787], ["Hf", 0.8148, 0.0988, 0.8387], ["O", 0.9054, 0.9153, 0.7516], ["Ga", 0.3837, 0.352, 0.8151], ["Ga", 0.7462, 0.3592, 0.8401], ["O", 0.7679, 0.3838, 0.7996], ["O", 0.4831, 0.8583, 0.7017], ["O", 0.4833, 0.4821, 0.9575], ["Hf", 0.9428, 0.7558, 0.7656], ["O", 0.3721, 0.9803, 0.7392], ["O", 0.5261, 0.6969, 0.8551], ["O", 0.6711, 0.6571, 0.9142], ["Ga", 0.1872, 0.1768, 0.6676], ["Ga", 0.2498, 0.8331, 0.7631], ["O", 0.0717, 0.7238, 0.7395], ["O", 0.8385, 0.9808, 0.9244], ["Ga", 0.8773, 0.322, 0.9363], ["Ga", 0.457, 0.4717, 0.6787], ["Ga", 0.9284, 0.7064, 0.8322], ["O", 0.4114, 0.1051, 0.9073], ["O", 0.8533, 0.6829, 0.6468], ["Ga", 0.3544, 0.6672, 0.7167], ["O", 0.2841, 0.4323, 0.9026], ["Ga", 0.7244, 0.0415, 0.9094], ["Ga", 0.026, 0.3296, 0.664], ["O", 0.528, 0.8879, 0.911], ["O", 0.5848, 0.0022, 0.8279], ["Ga", 0.7391, 0.5171, 0.6663], ["O", 0.308, 0.7058, 0.7544], ["O", 0.4426, 0.626, 0.6857], ["O", 0.48, 0.1434, 0.698], ["O", 0.1042, 0.1216, 0.8032], ["Ga", 0.657, 0.4469, 0.7813], ["O", 0.1425, 0.9993, 0.6958], ["O", 0.5485, 0.5126, 0.6443], ["O", 0.3245, 0.3103, 0.6967], ["Ga", 0.7667, 0.8032, 0.9388], ["Ga", 0.1073, 0.0686, 0.8413], ["Ga", 0.3535, 0.544, 0.8683], ["O", 0.5564, 0.2368, 0.8472], ["Ga", 0.5149, 0.1467, 0.9402], ["Ga", 0.3114, 0.5615, 0.7764], ["O", 0.1802, 0.3282, 0.6462], ["Ga", 0.9972, 0.8563, 0.6655], ["O", 0.9758, 0.1734, 0.7474], ["O", 0.073, 0.8849, 0.8455], ["Hf", 0.651, 0.7081, 0.8218], ["Ga", 0.3637, 0.3558, 0.7389], ["Ga", 0.8253, 0.0147, 0.7717], ["O", 0.8275, 0.6927, 0.9609], ["O", 0.6419, 0.9804, 0.7603], ["Ga", 0.9967, 0.0279, 0.7181], ["O", 0.8377, 0.2718, 0.8509], ["O", 0.1666, 0.3318, 0.9612], ["O", 0.5299, 0.3587, 0.7507], ["O", 0.3341, 0.1222, 0.96], ["O", 0.3792, 0.9166, 0.7951], ["O", 0.379, 0.1793, 0.8058], ["Ga", 0.1209, 0.2572, 0.8907], ["O", 0.8373, 0.5523, 0.9153], ["Ga", 0.2292, 0.0945, 0.7808]]}, "structure_after_r2scan": {"lattice_angstrom": [[9.567, 5.524, 0.0], [-9.567, 5.524, 0.0], [0.0, 0.0, 46.291]], "sites_fractional": [["Ga", 0.0056, 0.5012, 0.6051], ["Ga", 0.1659, 0.8366, 0.6072], ["Ga", 0.0079, 0.0067, 0.6042], ["Ga", 0.172, 0.3373, 0.606], ["Ga", 0.3385, 0.6749, 0.604], ["Ga", 0.3349, 0.1704, 0.6057], ["Ga", 0.506, 0.5035, 0.6064], ["Ga", 0.672, 0.8409, 0.6072], ["Ga", 0.5032, 0.0039, 0.6068], ["Ga", 0.6704, 0.3369, 0.6062], ["Ga", 0.8375, 0.6732, 0.6064], ["Ga", 0.8376, 0.1689, 0.6065], ["N", 0.1688, 0.6719, 0.5919], ["N", 0.3331, 0.0012, 0.5929], ["N", 0.1728, 0.1736, 0.5911], ["N", 0.3386, 0.5057, 0.5929], ["N", 0.5073, 0.8404, 0.5919], ["N", 0.5036, 0.3355, 0.5919], ["N", 0.6715, 0.6739, 0.5928], ["N", 0.838, 0.0032, 0.5924], ["N", 0.6723, 0.1713, 0.5926], ["N", 0.8379, 0.5046, 0.5933], ["N", 0.0025, 0.8363, 0.5918], ["N", 0.004, 0.3346, 0.5919], ["Ga", 0.1667, 0.6678, 0.5499], ["Ga", 0.333, 0.9998, 0.5506], ["Ga", 0.1679, 0.1679, 0.5496], ["Ga", 0.3341, 0.5004, 0.5503], ["Ga", 0.5018, 0.8351, 0.55], ["Ga", 0.5004, 0.3334, 0.5501], ["Ga", 0.6675, 0.6682, 0.5505], ["Ga", 0.8334, 0.0002, 0.5502], ["Ga", 0.6675, 0.1673, 0.5505], ["Ga", 0.8336, 0.5005, 0.5505], ["Ga", 0.0004, 0.8332, 0.55], ["Ga", 0.0003, 0.333, 0.55], ["N", 0.0, 0.5, 0.5362], ["N", 0.1667, 0.8333, 0.5362], ["N", 0.0, 0.0, 0.5362], ["N", 0.1667, 0.3333, 0.5362], ["N", 0.3333, 0.6667, 0.5362], ["N", 0.3333, 0.1667, 0.5362], ["N", 0.5, 0.5, 0.5362], ["N", 0.6667, 0.8333, 0.5362], ["N", 0.5, 0.0, 0.5362], ["N", 0.6667, 0.3333, 0.5362], ["N", 0.8333, 0.6667, 0.5362], ["N", 0.8333, 0.1667, 0.5362], ["Ga", 0.0, 0.5, 0.4939], ["Ga", 0.1667, 0.8333, 0.4939], ["Ga", 0.0, 0.0, 0.4939], ["Ga", 0.1667, 0.3333, 0.4939], ["Ga", 0.3333, 0.6667, 0.4939], ["Ga", 0.3333, 0.1667, 0.4939], ["Ga", 0.5, 0.5, 0.4939], ["Ga", 0.6667, 0.8333, 0.4939], ["Ga", 0.5, 0.0, 0.4939], ["Ga", 0.6667, 0.3333, 0.4939], ["Ga", 0.8333, 0.6667, 0.4939], ["Ga", 0.8333, 0.1667, 0.4939], ["N", 0.1667, 0.6667, 0.4801], ["N", 0.3333, 1.0, 0.4801], ["N", 0.1667, 0.1667, 0.4801], ["N", 0.3333, 0.5, 0.4801], ["N", 0.5, 0.8333, 0.4801], ["N", 0.5, 0.3333, 0.4801], ["N", 0.6667, 0.6667, 0.4801], ["N", 0.8333, 1.0, 0.4801], ["N", 0.6667, 0.1667, 0.4801], ["N", 0.8333, 0.5, 0.4801], ["N", 0.0, 0.8333, 0.4801], ["N", 1.0, 0.3333, 0.4801], ["Ga", 0.1667, 0.6667, 0.4378], ["Ga", 0.3333, 1.0, 0.4378], ["Ga", 0.1667, 0.1667, 0.4378], ["Ga", 0.3333, 0.5, 0.4378], ["Ga", 0.5, 0.8333, 0.4378], ["Ga", 0.5, 0.3333, 0.4378], ["Ga", 0.6667, 0.6667, 0.4378], ["Ga", 0.8333, 1.0, 0.4378], ["Ga", 0.6667, 0.1667, 0.4378], ["Ga", 0.8333, 0.5, 0.4378], ["Ga", 0.0, 0.8333, 0.4378], ["Ga", 1.0, 0.3333, 0.4378], ["N", 0.0, 0.5, 0.424], ["N", 0.1667, 0.8333, 0.424], ["N", 0.0, 0.0, 0.424], ["N", 0.1667, 0.3333, 0.424], ["N", 0.3333, 0.6667, 0.424], ["N", 0.3333, 0.1667, 0.424], ["N", 0.5, 0.5, 0.424], ["N", 0.6667, 0.8333, 0.424], ["N", 0.5, 0.0, 0.424], ["N", 0.6667, 0.3333, 0.424], ["N", 0.8333, 0.6667, 0.424], ["N", 0.8333, 0.1667, 0.424], ["Ga", 0.0, 0.5, 0.3817], ["Ga", 0.1667, 0.8333, 0.3817], ["Ga", 0.0, 0.0, 0.3817], ["Ga", 0.1667, 0.3333, 0.3817], ["Ga", 0.3333, 0.6667, 0.3817], ["Ga", 0.3333, 0.1667, 0.3817], ["Ga", 0.5, 0.5, 0.3817], ["Ga", 0.6667, 0.8333, 0.3817], ["Ga", 0.5, 0.0, 0.3817], ["Ga", 0.6667, 0.3333, 0.3817], ["Ga", 0.8333, 0.6667, 0.3817], ["Ga", 0.8333, 0.1667, 0.3817], ["N", 0.1667, 0.6667, 0.3679], ["N", 0.3333, 1.0, 0.3679], ["N", 0.1667, 0.1667, 0.3679], ["N", 0.3333, 0.5, 0.3679], ["N", 0.5, 0.8333, 0.3679], ["N", 0.5, 0.3333, 0.3679], ["N", 0.6667, 0.6667, 0.3679], ["N", 0.8333, 1.0, 0.3679], ["N", 0.6667, 0.1667, 0.3679], ["N", 0.8333, 0.5, 0.3679], ["N", 0.0, 0.8333, 0.3679], ["N", 1.0, 0.3333, 0.3679], ["H", 0.3333, 1.0, 0.3458], ["H", 0.1667, 0.1667, 0.3458], ["H", 0.3333, 0.5, 0.3458], ["H", 0.5, 0.8333, 0.3458], ["H", 0.6667, 0.6667, 0.3458], ["H", 0.6667, 0.1667, 0.3458], ["H", 0.8333, 0.5, 0.3458], ["H", 0.0, 0.8333, 0.3458], ["H", 1.0, 0.3333, 0.3458], ["Ga", 0.9933, 0.4935, 0.9975], ["Ga", 0.1599, 0.8262, 0.9996], ["Ga", 0.0008, 0.9956, 0.002], ["Ga", 0.1624, 0.3285, 0.0008], ["Ga", 0.3268, 0.6569, 0.9999], ["Ga", 0.3279, 0.1581, 0.9986], ["Ga", 0.4949, 0.4932, 0.9986], ["Ga", 0.6608, 0.8285, 0.0022], ["Ga", 0.4941, 0.9963, 0.002], ["Ga", 0.6599, 0.3325, 0.9982], ["Ga", 0.8309, 0.6698, 0.0007], ["Ga", 0.8335, 0.1645, 0.0012], ["N", 0.1612, 0.6585, 0.0125], ["N", 0.3263, 0.9923, 0.0145], ["N", 0.1668, 0.1647, 0.0144], ["N", 0.3317, 0.4955, 0.0137], ["N", 0.4923, 0.8272, 0.0142], ["N", 0.4938, 0.3275, 0.0132], ["N", 0.66, 0.66, 0.0139], ["N", 0.8306, 0.9954, 0.0141], ["N", 0.6646, 0.167, 0.0128], ["N", 0.8284, 0.4982, 0.0122], ["N", 0.9974, 0.8292, 0.0155], ["N", 0.9986, 0.3342, 0.0145], ["Ga", 0.1656, 0.6654, 0.0553], ["Ga", 0.3316, 0.9991, 0.0561], ["Ga", 0.1677, 0.167, 0.0562], ["Ga", 0.3336, 0.4995, 0.0559], ["Ga", 0.4984, 0.8323, 0.0564], ["Ga", 0.4989, 0.3324, 0.0554], ["Ga", 0.6656, 0.665, 0.0561], ["Ga", 0.8335, 0.9997, 0.0563], ["Ga", 0.6667, 0.1677, 0.0557], ["Ga", 0.8329, 0.4995, 0.0552], ["Ga", 1.0, 0.8328, 0.0567], ["Ga", 0.0006, 0.3347, 0.0561], ["N", 0.0, 0.5, 0.0699], ["N", 0.1667, 0.8333, 0.0699], ["N", 0.0, 0.0, 0.0699], ["N", 0.1667, 0.3333, 0.0699], ["N", 0.3333, 0.6667, 0.0699], ["N", 0.3333, 0.1667, 0.0699], ["N", 0.5, 0.5, 0.0699], ["N", 0.6667, 0.8333, 0.0699], ["N", 0.5, 0.0, 0.0699], ["N", 0.6667, 0.3333, 0.0699], ["N", 0.8333, 0.6667, 0.0699], ["N", 0.8333, 0.1667, 0.0699], ["Ga", 0.0, 0.5, 0.1122], ["Ga", 0.1667, 0.8333, 0.1122], ["Ga", 0.0, 0.0, 0.1122], ["Ga", 0.1667, 0.3333, 0.1122], ["Ga", 0.3333, 0.6667, 0.1122], ["Ga", 0.3333, 0.1667, 0.1122], ["Ga", 0.5, 0.5, 0.1122], ["Ga", 0.6667, 0.8333, 0.1122], ["Ga", 0.5, 0.0, 0.1122], ["Ga", 0.6667, 0.3333, 0.1122], ["Ga", 0.8333, 0.6667, 0.1122], ["Ga", 0.8333, 0.1667, 0.1122], ["N", 0.1667, 0.6667, 0.126], ["N", 0.3333, 1.0, 0.126], ["N", 0.1667, 0.1667, 0.126], ["N", 0.3333, 0.5, 0.126], ["N", 0.5, 0.8333, 0.126], ["N", 0.5, 0.3333, 0.126], ["N", 0.6667, 0.6667, 0.126], ["N", 0.8333, 1.0, 0.126], ["N", 0.6667, 0.1667, 0.126], ["N", 0.8333, 0.5, 0.126], ["N", 0.0, 0.8333, 0.126], ["N", 1.0, 0.3333, 0.126], ["Ga", 0.1667, 0.6667, 0.1683], ["Ga", 0.3333, 1.0, 0.1683], ["Ga", 0.1667, 0.1667, 0.1683], ["Ga", 0.3333, 0.5, 0.1683], ["Ga", 0.5, 0.8333, 0.1683], ["Ga", 0.5, 0.3333, 0.1683], ["Ga", 0.6667, 0.6667, 0.1683], ["Ga", 0.8333, 1.0, 0.1683], ["Ga", 0.6667, 0.1667, 0.1683], ["Ga", 0.8333, 0.5, 0.1683], ["Ga", 0.0, 0.8333, 0.1683], ["Ga", 1.0, 0.3333, 0.1683], ["N", 0.0, 0.5, 0.1821], ["N", 0.1667, 0.8333, 0.1821], ["N", 0.0, 0.0, 0.1821], ["N", 0.1667, 0.3333, 0.1821], ["N", 0.3333, 0.6667, 0.1821], ["N", 0.3333, 0.1667, 0.1821], ["N", 0.5, 0.5, 0.1821], ["N", 0.6667, 0.8333, 0.1821], ["N", 0.5, 0.0, 0.1821], ["N", 0.6667, 0.3333, 0.1821], ["N", 0.8333, 0.6667, 0.1821], ["N", 0.8333, 0.1667, 0.1821], ["Ga", 0.0, 0.5, 0.2244], ["Ga", 0.1667, 0.8333, 0.2244], ["Ga", 0.0, 0.0, 0.2244], ["Ga", 0.1667, 0.3333, 0.2244], ["Ga", 0.3333, 0.6667, 0.2244], ["Ga", 0.3333, 0.1667, 0.2244], ["Ga", 0.5, 0.5, 0.2244], ["Ga", 0.6667, 0.8333, 0.2244], ["Ga", 0.5, 0.0, 0.2244], ["Ga", 0.6667, 0.3333, 0.2244], ["Ga", 0.8333, 0.6667, 0.2244], ["Ga", 0.8333, 0.1667, 0.2244], ["N", 0.1667, 0.6667, 0.2382], ["N", 0.3333, 1.0, 0.2382], ["N", 0.1667, 0.1667, 0.2382], ["N", 0.3333, 0.5, 0.2382], ["N", 0.5, 0.8333, 0.2382], ["N", 0.5, 0.3333, 0.2382], ["N", 0.6667, 0.6667, 0.2382], ["N", 0.8333, 1.0, 0.2382], ["N", 0.6667, 0.1667, 0.2382], ["N", 0.8333, 0.5, 0.2382], ["N", 0.0, 0.8333, 0.2382], ["N", 1.0, 0.3333, 0.2382], ["H", 0.3333, 1.0, 0.2603], ["H", 0.1667, 0.1667, 0.2603], ["H", 0.3333, 0.5, 0.2603], ["H", 0.5, 0.8333, 0.2603], ["H", 0.6667, 0.6667, 0.2603], ["H", 0.6667, 0.1667, 0.2603], ["H", 0.8333, 0.5, 0.2603], ["H", 0.0, 0.8333, 0.2603], ["H", 1.0, 0.3333, 0.2603], ["Ga", 0.1701, 0.0027, 0.9384], ["O", 0.8517, 0.5258, 0.6978], ["O", 0.6294, 0.3282, 0.9574], ["O", 0.3395, 0.6434, 0.9583], ["Ga", 0.302, 0.0675, 0.716], ["Ga", 0.3173, 0.4672, 0.9419], ["Ga", 0.2025, 0.9311, 0.8763], ["O", 0.6645, 0.3401, 0.6469], ["O", 0.2976, 0.6707, 0.8746], ["Ga", 0.8259, 0.0209, 0.6725], ["O", 0.8681, 0.173, 0.646], ["O", 0.9932, 0.3812, 0.6986], ["O", 0.8693, 0.8875, 0.6899], ["O", 0.0425, 0.0129, 0.643], ["O", 0.4691, 0.6878, 0.7964], ["Hf", 0.5704, 0.0423, 0.7237], ["O", 0.1338, 0.9033, 0.778], ["Ga", 0.4364, 0.0535, 0.8247], ["Ga", 0.1722, 0.6706, 0.6598], ["Ga", 0.7432, 0.5835, 0.8835], ["O", 0.2596, 0.1217, 0.865], ["O", 0.1171, 0.4501, 0.7937], ["O", 0.2346, 0.152, 0.7431], ["O", 0.3505, 0.9335, 0.8573], ["O", 0.7715, 0.7145, 0.8552], ["O", 0.7309, 0.9027, 0.8073], ["O", 0.105, 0.8613, 0.9097], ["O", 0.0238, 0.0029, 0.9628], ["O", 0.6718, 0.8768, 0.6477], ["Ga", 0.9768, 0.6702, 0.9396], ["O", 0.6335, 0.8114, 0.9626], ["O", 0.8177, 0.7196, 0.8013], ["O", 0.7748, 0.5563, 0.7539], ["O", 0.3456, 0.5134, 0.7387], ["Ga", 0.4504, 0.2283, 0.8798], ["O", 0.7542, 0.0769, 0.7039], ["O", 0.9577, 0.4317, 0.7488], ["O", 0.0064, 0.1396, 0.8587], ["O", 0.0022, 0.6487, 0.7996], ["O", 0.3014, 0.383, 0.8468], ["Ga", 0.0141, 0.5554, 0.717], ["O", 0.8858, 0.1667, 0.7977], ["O", 0.5603, 0.4863, 0.8098], ["O", 0.7, 0.9724, 0.8721], ["O", 0.7038, 0.2542, 0.7304], ["Ga", 0.0725, 0.2649, 0.7855], ["O", 0.1897, 0.6497, 0.6979], ["O", 0.4929, 0.9837, 0.962], ["O", 0.5706, 0.4034, 0.895], ["O", 0.9791, 0.2608, 0.9119], ["Ga", 0.5249, 0.8806, 0.7933], ["O", 0.8757, 0.1854, 0.963], ["O", 0.6049, 0.4726, 0.6961], ["O", 0.0227, 0.1579, 0.6883], ["Ga", 0.4802, 0.8198, 0.9473], ["O", 0.3436, 0.722, 0.6427], ["O", 0.1379, 0.1379, 0.9171], ["O", 0.966, 0.4904, 0.9567], ["O", 0.0444, 0.4968, 0.6442], ["O", 0.1278, 0.808, 0.9606], ["Ga", 0.8817, 0.2583, 0.7263], ["O", 0.3401, 0.1792, 0.6461], ["Hf", 0.4736, 0.847, 0.8681], ["Ga", 0.6914, 0.4189, 0.7239], ["O", 0.2836, 0.3591, 0.782], ["Ga", 0.0008, 0.1401, 0.942], ["Ga", 0.5021, 0.7975, 0.6665], ["Ga", 0.6303, 0.4773, 0.9338], ["O", 0.834, 0.5288, 0.8543], ["Ga", 0.4999, 0.1743, 0.6596], ["O", 0.7007, 0.1839, 0.9217], ["O", 0.1305, 0.8067, 0.648], ["O", 0.5087, 0.0249, 0.6457], ["Ga", 0.9587, 0.4749, 0.7868], ["Hf", 0.8099, 0.0919, 0.8387], ["O", 0.9, 0.9118, 0.7517], ["Ga", 0.3752, 0.3445, 0.8154], ["Ga", 0.7384, 0.3512, 0.8397], ["O", 0.7602, 0.3769, 0.7993], ["O", 0.4767, 0.8571, 0.702], ["O", 0.4814, 0.4777, 0.9576], ["Hf", 0.9353, 0.7507, 0.7656], ["O", 0.3653, 0.9773, 0.7395], ["O", 0.5197, 0.6914, 0.8551], ["O", 0.6648, 0.649, 0.9143], ["Ga", 0.1827, 0.1753, 0.6676], ["Ga", 0.2425, 0.8282, 0.7632], ["O", 0.0644, 0.7185, 0.7397], ["O", 0.8358, 0.9754, 0.9243], ["Ga", 0.8792, 0.3187, 0.936], ["Ga", 0.4514, 0.4708, 0.6789], ["Ga", 0.9199, 0.6976, 0.8322], ["O", 0.41, 0.0969, 0.9074], ["O", 0.8487, 0.6833, 0.647], ["Ga", 0.3492, 0.6646, 0.717], ["O", 0.2824, 0.4289, 0.9026], ["Ga", 0.7207, 0.035, 0.9092], ["Ga", 0.0215, 0.3273, 0.664], ["O", 0.5239, 0.8813, 0.9109], ["O", 0.5778, 0.9949, 0.8281], ["Ga", 0.7336, 0.5171, 0.6666], ["O", 0.3024, 0.702, 0.7547], ["O", 0.4378, 0.6253, 0.686], ["O", 0.474, 0.1409, 0.6981], ["O", 0.0978, 0.1161, 0.8034], ["Ga", 0.6476, 0.4385, 0.7813], ["O", 0.1371, 0.9967, 0.6957], ["O", 0.5432, 0.5126, 0.6445], ["O", 0.3187, 0.3083, 0.6966], ["Ga", 0.7624, 0.797, 0.9384], ["Ga", 0.1005, 0.0606, 0.8412], ["Ga", 0.3476, 0.5394, 0.8684], ["O", 0.5484, 0.2296, 0.8468], ["Ga", 0.5151, 0.1426, 0.94], ["Ga", 0.3044, 0.5563, 0.7764], ["O", 0.176, 0.3262, 0.6462], ["Ga", 0.9936, 0.8558, 0.6659], ["O", 0.9699, 0.17, 0.7473], ["O", 0.0637, 0.8763, 0.8458], ["Hf", 0.6436, 0.7008, 0.8218], ["Ga", 0.3559, 0.351, 0.7387], ["Ga", 0.8185, 0.0095, 0.7718], ["O", 0.8302, 0.6945, 0.9607], ["O", 0.6355, 0.9764, 0.7605], ["Ga", 0.9926, 0.0276, 0.7184], ["O", 0.8277, 0.2624, 0.8509], ["O", 0.1667, 0.3287, 0.9611], ["O", 0.5212, 0.3532, 0.7506], ["O", 0.334, 0.1197, 0.9599], ["O", 0.3727, 0.9108, 0.7951], ["O", 0.371, 0.1725, 0.8057], ["Ga", 0.121, 0.2515, 0.8902], ["O", 0.8346, 0.5491, 0.9153], ["Ga", 0.2217, 0.089, 0.7806]]}, "definitions": "The barrier for holes is the channel's valence edge less the insulator's, and that for electrons is the insulator's conduction edge less the channel's. By our own rule, the glass's valence edge passes over one filled level for every 20 anions, which in oxides usually puts it 0.2 to 0.7 eV under the highest, and with nitrogen can put it further. Its conduction edge passes over up to as many empty levels that are spread over fewer than ten atoms.", "run_times": ["r²SCAN and HSE06 on the channel's crystal (4 atoms): 11 s on 16 vCPUs (Intel Xeon).", "melt, quench and vibrations of the glass with PET-MAD, 6 runs (120 atoms): 2,593 to 2,874 s each on 4 vCPUs (AMD EPYC).", "r²SCAN relaxation of the glass in the DFT code, 6 runs (120 atoms): 208 to 909 s each on 16 vCPUs (AMD EPYC, Intel Xeon).", "levels of the glass in the DFT code, once with HSE06 and twice with dielectric-dependent PBE0, 6 runs (120 atoms): 415 to 1,217 s each on 16 vCPUs (AMD EPYC, Intel Xeon).", "melt and quench of the insulator on the channel with PET-MAD, 10 runs (302 atoms): 1,265 to 1,930 s each on 16 vCPUs (AMD EPYC).", "r²SCAN relaxation of the stack in the DFT code, 10 runs (392 atoms): 365 to 1,472 s each on 16 vCPUs (AMD EPYC, Intel Xeon)."]}